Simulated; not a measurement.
{"material": "ZrO2 with S on 3.12% of the anion sites, stress-free", "wanted": "its permittivity, stiffness and piezoelectric constants", "series": ["Fluorite oxides with 2 S on anion sites, in a cell of 32 formula units, stress-free: the host changes", "ZrO2 with n S on anion sites, in a cell of 32 formula units, stress-free: the number n changes"], "method": "Plane-wave PAW DFT in our DFT code, at 0 K, in a neutral periodic cell of 32 formula units, Zr32O62S2, with a smooth cutoff centred at 570 eV (510 in HSE06). Structures were searched with the learned potential PET-MAD, and relaxed on the forces of r²SCAN+rVV10. Vacancies and guest anions are on the lowest sites that a search of each stress-free phase found. The search for the tetragonal phase leans against forms in which Hf and Zr lose their eighth bond, so such a form can lie lower. The cell's edges are relaxed and its angles held, but for the monoclinic one. Values in r²SCAN, PBEsol, LDA and HSE06 are each relaxed again in that functional, on its own lattice. Gaps are between the last filled and the first empty level on four k-points that include Γ, after a search for lower electronic states. Optical permittivities and Born charges are by perturbation theory, on k-points that our DFT code refines. The ions' harmonic response, the stiffness and the Berry phases are by finite differences on the k-point (¼, ¼, ¼), and in HSE06 on those four points.", "definitions": "Permittivities are relative and at fixed strain, stiffnesses are at fixed field, and piezoelectric constants are the proper ones. All are those of one domain, with no part from moving walls, hopping defects or a change of phase. Axes 1, 2 and 3 are x, y and z, which lie along or near each cell's a, b and c. In the polar phase a is the long axis, and c points along the polarisation as counted from the fluorite structure. The tetragonal phase has a cell like the fluorite's, and its fourfold axis is that of its largest shift, which is usually a. d33f is along c, with the plane across it clamped. A mean is a third of the trace. The effective polar frequency is that at which one vibration with all the Born charges' strength would give the ions' part of the permittivity. The shifts are means along axis 3, for a field or a strain along it, and linearity is tested only there. Coordinations are Hoppe's effective ones.", "known_errors": ["Mean errors of r²SCAN+rVV10 against measurements at room temperature, with marks that were set beforehand: monoclinic and polar fluorites' static permittivity, 17% on 4 values (mark 25%); bulk yttria-stabilised zirconia's static permittivity, 21% on 4 values (mark 20%) and 44% on 1 change with doping, which misses; doped tetragonal and cubic films' static permittivity, 41% on 6 values (mark 25%), which misses; yttria-stabilised zirconia's optical permittivity, 9% on 1 value (mark 10%).", "For HfO2 and its alloys alone, the sizes were off by these amounts: static permittivity −31 to +145% (8 values).", "For ZrO2 and its alloys alone, the sizes were off by these amounts: static permittivity −11 to +27% (6 values); optical permittivity +9% (1 value).", "Laboratories differ by up to about half on these permittivities. Stiffnesses, piezoelectric constants, strained films and uncompensated vacancies weren't checked against measurements.", "Against denser k-meshes, in one or two doped cells, the semilocal permittivities, stiffnesses and e33 moved by 0.2% at most, and the shears' e by under 2%, but the one k-point splits tetragonal HfO2's two equal principal values by up to 6%.", "In 16 polar cells VASP, along our DFT code's patterns of shifts, differed on average by 2.9% in the ions' part of ε33, 3.7% in e33 and 0.6% in C33.", "In 3 doped hafnias, the standard deviation between two or three quasi-random arrangements was 0 to 2% in the monoclinic phase's mean static permittivity, 1 to 5% in the polar one's, 18 to 39% in the tetragonal one's and 7 to 43% in e33.", "In 5 doped zirconias, the standard deviation between two or three quasi-random arrangements was 0 to 1% in the monoclinic phase's mean static permittivity, 1 to 10% in the polar one's, 2 to 7% in the tetragonal one's and 3 to 32% in e33."], "doubts": ["Some of these results are doubtful; see the notes after them."], "phases": {"polar orthorhombic (Pca2₁)": {"mean_static_permittivity": {"r²SCAN+rVV10": 26.1, "r²SCAN": 27.0, "PBEsol": 27.2, "LDA": 25.2, "HSE06": 25.8}, "static_permittivity_11_22_33": {"r²SCAN+rVV10": [22.8, 27.4, 28.1], "r²SCAN": [23.5, 28.5, 28.8], "PBEsol": [24.0, 29.4, 28.1], "LDA": [22.4, 27.2, 26.1], "HSE06": [22.5, 27.4, 27.5]}, "mean_optical_permittivity": {"r²SCAN+rVV10": 5.29, "r²SCAN": 5.27, "PBEsol": 5.79, "LDA": 5.78, "HSE06": 4.89}, "e33_C_per_m2": {"r²SCAN+rVV10": -1.74, "r²SCAN": -1.56, "PBEsol": -1.6, "LDA": -1.84, "HSE06": -1.52}, "e31_C_per_m2": {"r²SCAN+rVV10": -1.47, "r²SCAN": -1.75, "PBEsol": -1.35, "LDA": -1.05, "HSE06": -1.85}, "e32_C_per_m2": {"r²SCAN+rVV10": -1.95, "r²SCAN": -1.97, "PBEsol": -1.79, "LDA": -1.69, "HSE06": -1.87}, "e15_C_per_m2": {"r²SCAN+rVV10": -0.23, "r²SCAN": -0.28, "PBEsol": -0.23, "LDA": -0.18, "HSE06": -0.3}, "e24_C_per_m2": {"r²SCAN+rVV10": 0.7, "r²SCAN": 0.73, "PBEsol": 0.75, "LDA": 0.72, "HSE06": 0.65}, "d33_pm_per_V": {"r²SCAN+rVV10": -3.4, "r²SCAN": -2.5, "PBEsol": -3.2, "LDA": -4.3, "HSE06": -2.3}, "d31_pm_per_V": {"r²SCAN+rVV10": -1.4, "r²SCAN": -2.8, "PBEsol": -1.3, "LDA": 0.1, "HSE06": -3.5}, "d32_pm_per_V": {"r²SCAN+rVV10": -3.8, "r²SCAN": -3.6, "PBEsol": -3.5, "LDA": -3.2, "HSE06": -3.0}, "d15_pm_per_V": {"r²SCAN+rVV10": -2.5, "r²SCAN": -3.3, "PBEsol": -2.7, "LDA": -1.9, "HSE06": -3.6}, "d24_pm_per_V": {"r²SCAN+rVV10": 9.6, "r²SCAN": 10.0, "PBEsol": 10.7, "LDA": 9.7, "HSE06": 8.5}, "d33f_pm_per_V": {"r²SCAN+rVV10": -5.21, "r²SCAN": -4.62, "PBEsol": -4.92, "LDA": -5.51, "HSE06": -4.3}, "C11_C22_C33_GPa": {"r²SCAN+rVV10": [369, 352, 334], "r²SCAN": [349, 351, 339], "PBEsol": [356, 341, 326], "LDA": [387, 357, 335], "HSE06": [347, 366, 353]}, "C23_C13_C12_GPa": {"r²SCAN+rVV10": [122, 106, 155], "r²SCAN": [120, 99, 142], "PBEsol": [121, 108, 154], "LDA": [129, 122, 175], "HSE06": [123, 96, 140]}, "C44_C55_C66_GPa": {"r²SCAN+rVV10": [73, 90, 123], "r²SCAN": [73, 84, 118], "PBEsol": [70, 85, 118], "LDA": [75, 94, 127], "HSE06": [77, 83, 120]}, "Hill_bulk_and_shear_moduli_GPa": {"r²SCAN+rVV10": [202, 100], "r²SCAN": [195, 98], "PBEsol": [198, 95], "LDA": [213, 101], "HSE06": [198, 101]}, "gap_eV": {"r²SCAN+rVV10": 2.86, "r²SCAN": 2.87, "PBEsol": 2.41, "LDA": 2.36, "HSE06": 3.7}, "lattice_constants_A": {"r²SCAN+rVV10": [5.302, 5.096, 5.096], "r²SCAN": [5.317, 5.107, 5.113], "PBEsol": [5.287, 5.084, 5.082], "LDA": [5.245, 5.05, 5.039], "HSE06": [5.297, 5.094, 5.099]}, "what_explains_them_in_r²SCAN+rVV10": {"volume_per_cation_site_A3": 34.42, "density_g_per_cm3": 5.993, "by_element": {"Zr": {"coordination": 6.6, "bond_A": 2.155, "bader_charge_e": 2.67, "mean_born_charge_e": 5.37, "shift_against_O_pm_per_MV_per_cm": 0.93, "shift_against_O_pm_per_percent_of_strain": -1.17}, "O": {"coordination": 3.4, "bond_A": 2.15, "bader_charge_e": -1.34, "mean_born_charge_e": -2.71}, "S": {"coordination": 3.5, "bond_A": 2.499, "bader_charge_e": -1.13, "mean_born_charge_e": -2.0, "shift_against_O_pm_per_MV_per_cm": -0.54, "shift_against_O_pm_per_percent_of_strain": 1.53}}, "largest_shear_stress_that_the_held_shape_leaves_GPa": 0.7, "anions'_mean_polar_shift_A": 0.331, "vacancies'_and_guest_anions'_sites": [{"what": "S", "bonded_sites": ["Zr", "Zr", "Zr"]}, {"what": "S", "bonded_sites": ["Zr", "Zr", "Zr"]}], "effective_polar_frequency_per_cm": 298, "ions'_part_of_the_permittivity_33": {"linear": 23.0, "between fields of ±1 MV/cm": 23.0}, "with_the_ions_clamped": {"e33_C_per_m2": 0.6, "C33_GPa": 394}, "ions'_part_of_e33_C_per_m2": {"linear": -2.34, "between strains of ±0.5%": -2.34}}}, "tetragonal (P4₂/nmc)": {"mean_static_permittivity": {"r²SCAN+rVV10": 51.4, "r²SCAN": 43.8, "PBEsol": 59.6, "LDA": 64.2, "HSE06": 32.7}, "static_permittivity's_principal_values": {"r²SCAN+rVV10": [19.8, 48.9, 85.7], "r²SCAN": [20.2, 47.4, 63.7], "PBEsol": [21.0, 53.8, 104.0], "LDA": [20.6, 49.3, 122.7], "HSE06": [20.2, 37.5, 40.4]}, "mean_optical_permittivity": {"r²SCAN+rVV10": 5.24, "r²SCAN": 5.2, "PBEsol": 5.74, "LDA": 5.76, "HSE06": 4.82}, "Hill_bulk_and_shear_moduli_GPa": {"r²SCAN+rVV10": [177, 54]}, "gap_eV": {"r²SCAN+rVV10": 3.2, "r²SCAN": 3.25, "PBEsol": 2.68, "LDA": 2.55, "HSE06": 4.1}, "lattice_constants_A": {"r²SCAN+rVV10": [5.269, 5.14, 5.126], "r²SCAN": [5.301, 5.151, 5.14], "PBEsol": [5.245, 5.128, 5.113], "LDA": [5.179, 5.091, 5.076], "HSE06": [5.292, 5.14, 5.129]}, "share_of_Hf_and_Zr_with_eight_bonds_of_those_that_vacancies_allow": {"r²SCAN+rVV10": 0.62, "r²SCAN": 0.53, "PBEsol": 0.66, "LDA": 0.75, "HSE06": 0.38}, "what_explains_them_in_r²SCAN+rVV10": {"volume_per_cation_site_A3": 34.7, "density_g_per_cm3": 5.945, "by_element": {"Zr": {"coordination": 6.2, "bond_A": 2.145, "bader_charge_e": 2.67, "mean_born_charge_e": 5.39, "shift_against_O_pm_per_MV_per_cm": 2.47}, "O": {"coordination": 3.2, "bond_A": 2.143, "bader_charge_e": -1.34, "mean_born_charge_e": -2.72}, "S": {"coordination": 3.9, "bond_A": 2.548, "bader_charge_e": -1.11, "mean_born_charge_e": -1.85, "shift_against_O_pm_per_MV_per_cm": 1.11}}, "largest_shear_stress_that_the_held_shape_leaves_GPa": 0.9, "anions'_mean_tetragonal_shift_along_a_b_c_A": [0.33, 0.0, 0.01], "vacancies'_and_guest_anions'_sites": [{"what": "S", "bonded_sites": ["Zr", "Zr", "Zr", "Zr"]}, {"what": "S", "bonded_sites": ["Zr", "Zr", "Zr", "Zr"]}], "effective_polar_frequency_per_cm": 199, "ions'_part_of_the_permittivity_33": {"linear": 57.1, "between fields of ±1 MV/cm": 56.9}}}, "monoclinic (P2₁/c)": {"mean_static_permittivity": {"r²SCAN+rVV10": 21.2, "r²SCAN": 21.6, "PBEsol": 22.1, "LDA": 20.8, "HSE06": 20.7}, "static_permittivity's_principal_values": {"r²SCAN+rVV10": [17.3, 22.1, 24.0], "r²SCAN": [17.7, 22.7, 24.5], "PBEsol": [18.0, 23.0, 25.3], "LDA": [17.0, 21.5, 23.8], "HSE06": [17.2, 21.6, 23.2]}, "mean_optical_permittivity": {"r²SCAN+rVV10": 5.16, "r²SCAN": 5.12, "PBEsol": 5.62, "LDA": 5.61, "HSE06": 4.75}, "Hill_bulk_and_shear_moduli_GPa": {"r²SCAN+rVV10": [173, 93]}, "gap_eV": {"r²SCAN+rVV10": 2.86, "r²SCAN": 2.83, "PBEsol": 2.35, "LDA": 2.31, "HSE06": 3.63}, "lattice_constants_A": {"r²SCAN+rVV10": [5.244, 5.143, 5.288], "r²SCAN": [5.278, 5.166, 5.29], "PBEsol": [5.247, 5.139, 5.271], "LDA": [5.194, 5.097, 5.238], "HSE06": [5.273, 5.164, 5.263]}, "what_explains_them_in_r²SCAN+rVV10": {"angles_deg": [90.0, 90.0, 98.7], "volume_per_cation_site_A3": 35.24, "density_g_per_cm3": 5.853, "by_element": {"Zr": {"coordination": 6.6, "bond_A": 2.152, "bader_charge_e": 2.67, "mean_born_charge_e": 5.32, "shift_against_O_pm_per_MV_per_cm": 0.6}, "O": {"coordination": 3.4, "bond_A": 2.149, "bader_charge_e": -1.34, "mean_born_charge_e": -2.68}, "S": {"coordination": 3.6, "bond_A": 2.536, "bader_charge_e": -1.13, "mean_born_charge_e": -2.02, "shift_against_O_pm_per_MV_per_cm": 0.07}}, "vacancies'_and_guest_anions'_sites": [{"what": "S", "bonded_sites": ["Zr", "Zr", "Zr"]}, {"what": "S", "bonded_sites": ["Zr", "Zr", "Zr"]}], "effective_polar_frequency_per_cm": 335, "ions'_part_of_the_permittivity_33": {"linear": 16.8, "between fields of ±1 MV/cm": 16.8}}}}, "changes": {"from": "ZrO2, stress-free", "the polar phase's mean static permittivity": {"r²SCAN+rVV10": 1.1, "r²SCAN": 1.2, "PBEsol": 0.8, "LDA": 0.7, "HSE06": 1.0, "methods_agree_on_the_sign": "yes"}, "the polar phase's e33, in C/m²": {"r²SCAN+rVV10": -0.08, "r²SCAN": -0.08, "PBEsol": -0.04, "LDA": -0.06, "HSE06": -0.11, "methods_agree_on_the_sign": "yes"}, "the polar phase's d33 with its plane clamped, in pm/V": {"r²SCAN+rVV10": -0.78, "r²SCAN": -0.72, "PBEsol": -0.63, "LDA": -0.75, "HSE06": -0.74, "methods_agree_on_the_sign": "yes"}, "the tetragonal phase's mean static permittivity": {"r²SCAN+rVV10": 2.7, "r²SCAN": -13.0, "PBEsol": 8.1, "LDA": 24.0, "HSE06": -19.6, "methods_agree_on_the_sign": "no"}, "the monoclinic phase's mean static permittivity": {"r²SCAN+rVV10": 1.4, "r²SCAN": 1.5, "PBEsol": 1.5, "LDA": 1.3, "HSE06": 1.5, "methods_agree_on_the_sign": "yes"}}, "r²SCAN+rVV10_structure_of_the_polar_phase": {"cell_A": [[10.604, 0.0, 0.0], [0.0, 10.191, 0.0], [0.0, 0.0, 10.191]], "fractional_positions": {"Zr": "0.9861 0.9953 0.0024; 0.9833 0.9942 0.4960; 0.0246 0.7879 0.7445; 0.0174 0.7571 0.2514; 0.9881 0.4843 0.0129; 0.9826 0.4955 0.5029; 0.0205 0.2574 0.7521; 0.0170 0.2598 0.2547; 0.7634 0.9903 0.7493; 0.7667 0.9876 0.2542; 0.7401 0.7635 0.0106; 0.7308 0.7532 0.5042; 0.7616 0.4445 0.7425; 0.7673 0.4924 0.2538; 0.7328 0.2543 0.0046; 0.7328 0.2515 0.4908; 0.4857 0.9899 0.0019; 0.4841 0.9926 0.4962; 0.4999 0.7681 0.7453; 0.5165 0.7588 0.2506; 0.4865 0.4943 0.9976; 0.4825 0.4931 0.4961; 0.5095 0.2559 0.7455; 0.5145 0.2604 0.2474; 0.2680 0.9982 0.7498; 0.2651 0.9925 0.2473; 0.2353 0.7584 0.9990; 0.2340 0.7593 0.4945; 0.2640 0.4951 0.7507; 0.2667 0.4932 0.2495; 0.2382 0.2605 0.0017; 0.2343 0.2610 0.5001", "O": "0.8745 0.8604 0.8796; 0.8836 0.8597 0.6239; 0.8664 0.8516 0.3764; 0.8856 0.8574 0.1284; 0.8059 0.5713 0.5330; 0.9412 0.5834 0.3071; 0.8201 0.5899 0.0661; 0.8710 0.3406 0.8817; 0.8793 0.3358 0.6204; 0.8688 0.3531 0.3742; 0.8823 0.3524 0.1289; 0.9374 0.0866 0.8119; 0.8109 0.0832 0.5597; 0.9334 0.0889 0.3167; 0.8157 0.0868 0.0671; 0.6170 0.8966 0.8773; 0.6255 0.9013 0.6244; 0.6179 0.8938 0.3754; 0.6336 0.8969 0.1279; 0.5537 0.6689 0.5508; 0.6858 0.6646 0.3096; 0.5691 0.6628 0.0644; 0.6142 0.3873 0.8730; 0.6266 0.3876 0.6159; 0.6154 0.3938 0.3704; 0.6353 0.3959 0.1226; 0.6864 0.1635 0.8104; 0.5630 0.1609 0.5626; 0.6836 0.1598 0.3113; 0.5647 0.1610 0.0663; 0.3674 0.8613 0.8745; 0.3772 0.8613 0.6196; 0.3667 0.8583 0.3709; 0.3847 0.8545 0.1229; 0.4358 0.5917 0.8156; 0.3121 0.5905 0.5657; 0.4350 0.5885 0.3129; 0.3173 0.5888 0.0638; 0.3676 0.3579 0.8730; 0.3821 0.3608 0.6241; 0.3659 0.3572 0.3731; 0.3850 0.3579 0.1229; 0.4359 0.0898 0.8192; 0.3191 0.0962 0.5714; 0.4339 0.0913 0.3151; 0.3164 0.0887 0.0672; 0.1235 0.9059 0.8761; 0.1354 0.9027 0.6210; 0.1168 0.8970 0.3715; 0.1335 0.8931 0.1230; 0.1950 0.6756 0.8109; 0.0632 0.6744 0.5456; 0.1897 0.6648 0.3099; 0.0684 0.6589 0.0645; 0.1241 0.3898 0.8842; 0.1360 0.3913 0.6263; 0.1170 0.3968 0.3776; 0.1349 0.3927 0.1301; 0.1872 0.1638 0.8179; 0.0668 0.1601 0.5670; 0.1841 0.1607 0.3189; 0.0673 0.1629 0.0691", "S": "0.9628 0.5631 0.7766; 0.7077 0.6704 0.7820"}}, "notes_on_the_results": {"doubts": ["In every method the tetragonal cell has distorted with the cell's own period, and only 38 to 75% of the Hf and Zr that could have eight bonds keep them. That can halve its permittivity.", "The methods disagree widely on the tetragonal phase's mean static permittivity: from 32.7 to 64.2."]}, "run_times": ["one phase's search with PET-MAD, and its r²SCAN+rVV10 relaxations in our DFT code, 6 runs (96 atoms): 863 to 4,562 s each on 8 vCPUs (AMD EPYC, Intel Xeon).", "r²SCAN+rVV10 relaxations and responses to fields and strains, for 3 phases, in our DFT code (96 atoms): 3,088 s on 16 vCPUs (AMD EPYC).", "the phases relaxed again in r²SCAN, in our DFT code, with steps from PET-MAD (96 atoms): 469 s on 8 vCPUs (Intel Xeon).", "r²SCAN relaxations and responses to fields and strains, for 3 phases, in our DFT code (96 atoms): 1,555 s on 16 vCPUs (AMD EPYC).", "the phases relaxed again in PBEsol, in our DFT code, with steps from PET-MAD (96 atoms): 170 s on 8 vCPUs (Intel Xeon).", "PBEsol relaxations and responses to fields and strains, for 3 phases, in our DFT code (96 atoms): 1,949 s on 16 vCPUs (Intel Xeon).", "the phases relaxed again in LDA, in our DFT code, with steps from PET-MAD (96 atoms): 142 s on 8 vCPUs (Intel Xeon).", "LDA relaxations and responses to fields and strains, for 3 phases, in our DFT code (96 atoms): 1,294 s on 16 vCPUs (Intel Xeon).", "HSE06 relaxations and responses to fields and strains, for 3 phases, in our DFT code (96 atoms): 342 s on one H100."]}